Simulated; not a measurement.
{"formula": "Sm3Si2O6Cl5", "space_group": "C2/m", "property": "vacancy", "of": {"defect": "Cl vacancy", "site": ["Cl", "8j", 0.106, 0.2127, 0.4203], "charge": 0}, "method": {"name": "r²SCAN supercell, relaxed in a fixed cell", "program": "our DFT code", "known_error": "In 25 pure metals the vacancy's energy was 0.3 eV from the measured one on average and up to 1.1 eV off, and five vacancies other than O's in compounds with a gap were 0.2 to 1.1 eV too low; no alloy or metallic compound was checked, and of magnetic compounds only two oxides, whose O vacancies were 0.3 and 0.9 eV too high."}, "notes": ["It is in a supercell of 64 atoms that repeats every 10.6 Å.", "The 4f electrons of Sm are held in the core, so a vacancy's electrons or holes can't change their number here. If they do in the real crystal, the vacancy takes less energy.", "In the compound the chemical potential of Cl is at most its element's, and wherever it is lower, the vacancy costs less by as much.", "Only the neutral defect was calculated, though in a crystal with a gap a charged one may cost less.", "An element's sites are numbered in the order in which the structure lists them.", "The remaining notes are on the crystal's structure and ground state.", "Sm is calculated as trivalent, with its 4f electrons held in the core, so their moment and levels are left out. Its PAW file is pslibrary's, regenerated with an added f projector that was set by agreement with VASP.", "Sm's empty 4f level may really lie below the conduction band, and narrow the gap.", "The gap in r²SCAN is usually too narrow, unless a real 4f level lies inside it."], "values": {"formation_energy_with_its_atom_put_in_its_element_eV": 4.74, "the_same_with_no_atom_moved_eV": 4.79, "element_as": "Cl₂ molecules", "change_of_net_moment_without_4f_moments_muB": 1.0}, "structure": {"cell": {"a": 10.64, "b": 10.579, "c": 11.913, "beta": 103.1}, "sites": [["Sm", "4e", 0.25, 0.25, 0], ["Sm", "8j", 0.1665, 0.248, 0.6687], ["Si", "8j", 0.036, 0.1445, 0.1419], ["O", "4g", 0, 0.1465, 0], ["O", "4i", 0.0464, 0, 0.1865], ["O", "8j", 0.086, 0.2155, 0.828], ["O", "8j", 0.1736, 0.2147, 0.1719], ["Cl", "4i", 0.2314, 0, 0.6684], ["Cl", "4i", 0.3157, 0, 0.0036], ["Cl", "4i", 0.3819, 0, 0.3588], ["Cl", "8j", 0.106, 0.2127, 0.4203]], "relaxed_in": "r²SCAN", "starting_structure": "a calculated one from the Materials Project"}, "ground_state": {"method": "r²SCAN", "program": "our DFT code", "energy_above_hull_meV_per_atom": 12, "magnetic_order_without_4f_moments": "none"}, "notes_on_the_results": {"notes": ["Of the sites that DFT relaxed, the cheapest is Cl4.", "Relaxing moves the nearest atoms: 3 Sm by under 0.01 Å on average; 2 O by between 0.10 Å inwards and 0.07 Å outwards; 2 Cl by 0.09 Å inwards on average; 1 Si by 0.01 Å inwards.", "The crystal's gap in r²SCAN is 5.11 eV, and the vacancy leaves 1.0 electrons in it, about 4.2 eV above the valence band.", "The vacancy is set against the supercell relaxed without it, which lies 0.15 eV under the undistorted crystal. A learned potential (PET-OMat) gave DFT its first guesses. It finds the crystal itself ready to distort, as DFT does, so it didn't look for other minima, and one may be lower. Also relaxed: Cl1, 0.03 eV higher (its largest move is Cl's 0.24 Å and its highest filled level lies about 4.3 eV above the valence band); Cl2, 0.10 eV higher (its largest move is O's 0.25 Å and its highest filled level lies about 4.1 eV above the valence band); Cl3, 0.10 eV higher (its largest move is O's 0.23 Å and its highest filled level lies about 4.4 eV above the valence band)."]}, "run_times": {"this_property": ["The learned potential PET-OMat, relaxations of a supercell with a vacancy (63 atoms, 4 defect positions): 93 s on 16 vCPUs (AMD EPYC).", "Our DFT code, r²SCAN relaxation in a fixed cell, 9 runs (6 k-points): from 24 s (64 atoms, 5 steps) to 82 s (63 atoms, spin-polarised, 5 steps) on 16 vCPUs, summing to 5.8 min.", "Our DFT code, r²SCAN single point, 18 runs: from 14 s (32 atoms, 36 k-points) to 2.0 min (63 atoms, 18 k-points, spin-polarised) on 16 vCPUs, summing to 12 min.", "Our DFT code, r²SCAN single point (32 atoms, 12 k-points): 20 s on 4 vCPUs (Intel Xeon).", "Together these used 5.1 vCPU-hours.", "Its runs, timed or not, include those on the perfect crystal, but not any shared ones behind its element's energy."]}}